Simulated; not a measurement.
{"formula": "TlZnScCl6", "space_group": "P-31c", "property": "Bader charges", "method": {"name": "r²SCAN+rVV10, with Bader's analysis of the density", "program": "our DFT code", "known_error": "In our tests on over 100 crystals, our DFT code's and VASP's mean charges of an element differed by 0.01 e in the median, and by about 0.3 e at most, in perchlorates, where our DFT code's match a calculation with all the electrons."}, "notes": ["A Bader charge is not an oxidation state: in a salt it's usually smaller, and in an alloy it also counts how the atoms share the space.", "Our own script averages the atoms' charges, and gives any maximum of the density on a bond between two like atoms of a non-metal or metalloid to those atoms.", "The values leave out spin–orbit coupling.", "The remaining notes are on the crystal's structure and ground state.", "The gap of a halide in r²SCAN+rVV10 is typically 25 to 35% too narrow, by our tests."], "structure": {"cell": {"a": 6.421, "c": 13.852}, "sites": [["Tl", "2b", 0, 0, 0], ["Zn", "2c", "1/3", "2/3", 0.25], ["Sc", "2d", "2/3", "1/3", 0.25], ["Cl", "12i", 0.0039, 0.375, 0.1474]], "relaxed_in": "r²SCAN+rVV10", "starting_structure": "a calculated one from the Alexandria database"}, "values": {"mean_charges_e": {"Tl": 0.8, "Zn": 1.24, "Sc": 2.02, "Cl": -0.68}, "mean_basin_volumes_Å3": {"Tl": 32.8, "Zn": 10.3, "Sc": 9.6, "Cl": 31.1}}, "ground_state": {"method": "r²SCAN+rVV10", "program": "our DFT code", "energy_above_hull_meV_per_atom": 32, "magnetic_order": "none"}, "notes_on_the_results": {"notes": ["The basins leave out 3% of the cell, where the density is under 0.001 electrons per bohr³."]}, "run_times": {"this_property": ["Our DFT code, r²SCAN+rVV10 single point with Bader charges (18 atoms, 108 k-points): 14 s on 16 vCPUs (Intel Xeon)."]}}